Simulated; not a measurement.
{"film": "amorphous InGaZnO₄", "defect": "one added H", "series": "Added H atoms in amorphous InGaZnO₄, from site to site", "method": "Plane-wave PAW DFT in our DFT code, at the one k-point (¼, ¼, ¼) and at the film's own fixed lattice. r²SCAN found the structures, with the middle of a smooth cutoff at 330 eV in the searches and then at 540 eV. HSE06, DD-PBE0 and HISS are single points at those structures, at 510 eV. DD-PBE0 has 1/ε∞ = 0.276 of exact exchange, by the film's calculated ε∞, and HISS is a double range-separated hybrid. An even number of electrons was relaxed without spin, and then tested for a lower magnetic state in r²SCAN, but in the hybrids only at saddles with a narrow gap. \"HSE06, relaxed\" is no single point, but has each structure converged again in HSE06. At each charge DFT relaxed starting structures about the site, and for a full shell that stayed there a learned potential proposed more. The lowest form at the site was taken, which needn't be the lowest in the cell. Where hops were searched, it then settled, step by step, into any lower minimum that it reaches with its electrons kept, either over less than 0.2 eV or, if that minimum is no hop away, by a way no higher than its lowest hop. Values are for the settled form unless they say otherwise. H was searched throughout one sphere, of radius 3.5 Å about an O, so its forms lie at different places. At +1 it's a hydroxyl. At −1 it was searched as H⁻ on metal, and separately as a hydroxyl beside two electrons that metals trap within 4.2 Å of the H, and a level takes the lower of those in each method unless it says otherwise. That second search mostly began by drawing two metals together as the O between them made way. It had no learned potential, hops or settling, so how fast its form arises is unknown, and charge 0 wasn't started from it. A hop moves an O or H by over 1.5 Å to another site, or changes what an H is bonded to. It keeps any trapped electrons at every minimum and saddle on its way, and in r²SCAN has a barrier back of at least 0.15 eV. Its barrier is r²SCAN's highest saddle over the start, with no zero-point energy or correction for images. Where it has several, those within 0.1 eV of that one were tested too, and some lower ones, as where its prefactor is large. Its rate adds the waiting time over any of them that lengthens the wait by a quarter or more in some method. An untested one may still be the slowest. A rate is along that one way, and counts no time in any minimum but the start. A hop's end may fall further. A single hop may be undone, so these aren't the activation energies of diffusion. Climbing-image nudged elastic bands (NEBs) ran towards the likeliest neighbouring minima. A saddle was sought at each hump, and any that converged was relaxed down both sides, until saddles, or NEBs with no hump, joined the two ends, or a few rounds had run. The lowest hops found are given, with each sort of end in turn. Rates are from harmonic transition-state theory with quantum modes and no thermal expansion, times Skodje and Truhlar's tunnelling factor for a parabolic barrier. A prefactor is one saddle's rate divided by exp(−barrier/kT), so it includes the zero-point energy, which the barrier leaves out. Every method's rate has r²SCAN's prefactor, in which any other mode within 15 cm⁻¹ of zero counts as 15. The modes are the whole cell's, at the lower cutoff. Structures and charges are r²SCAN's. In, Ga and Zn count as bonded to O within 2.65, 2.35 and 2.5 Å, and to H within 2.45, 2.2 and 2.25. A bond to O is broken or made if it passes that by 0.15 Å on both sides. Coordinates are in Å from the O, the vacant site, the H or the middle of two H.", "film's_making": "The film is modelled by 8 cubic, periodic and stoichiometric cells of 168 atoms, with no surface and no hydrogen of their own. A learned potential cooled each from a melt, at 10 K/ps from 1,900 to 700 K, at no pressure. r²SCAN relaxed the cells to zero pressure, though a cube keeps a shear stress of about 1 GPa, and aged them: it put a vacancy (neutral, and +2) or a proton at each O, or a hydride beside each metal atom, relaxed, undid that and relaxed again, and kept any form that was over 0.04 eV lower with no O–O or metal–metal bond. A wider search can still find lower ones. A sputtered or ALD film isn't made so, and its structure may differ.", "known_errors": "At 34 sites r²SCAN's search was repeated with twice the effort and another seed. Of their 50 lowest barriers, 37 stayed within 0.05 eV. The rest moved by a median of 24%, and three several-fold, mostly as the defect began in another form. At the full cutoff and with opposite finite differences, 12 hops' r²SCAN prefactors moved by 0.08 of a decade (root mean square; 20%), but the harmonic approximation itself wasn't tested. Converged again in cells eight times as large, in r²SCAN at the lower cutoff, 61 barriers moved by 0.10 eV (root mean square; 12% of their mean), and most where the defect rearranges the film widely. Nine more had saddles whose filled level lay over r²SCAN's conduction edge or within 0.3 eV of it, and at least four of those ionised. Even with their electrons kept at the defect, the nine fell by 25% on average (17% in HSE06 at those structures), and two by over 75%. At the same structures, 31 r²SCAN barriers differed in VASP by 0.05 eV (root mean square; 6%). Against the RPA at the same structures, 36 barriers of defects with H were on average 12% lower in r²SCAN, and 7 to 8% in HSE06 and DD-PBE0, while HISS's scattered by 12%. For 24 of bare vacancies, the root mean square difference was 5% in HSE06 and DD-PBE0, 10% in r²SCAN and 14% in HISS. ", "lab_check": "We found no measurement of single hops in a film, or of H⁻'s, so only H⁺'s long-range diffusion was tested. For H⁺ in crystalline In₂O₃, HSE06's diffusivity at 450 °C was 6 times the measured one, within our bar of 30 times, but its activation energy was 44% (0.21 eV) too high, which misses our bar of 25%. In amorphous InGaZnO₄, HSE06's diffusivity (a geometric mean of eight cells) was off from four measured ones by a factor of 12 (from the logarithms' root mean square), within the bar of 30, being about 12 times too low at 100 °C and 19 times too high at 400. Its activation energy was 54% (0.44 eV) over the slope through those four, which misses the bar of 25%, and the other methods' were 46 to 68% over. The search was widened after the first comparison, in which HSE06 had a factor of 14 and 61%. The four are from one study, by way of a later paper's figure, of films rich in H whose ratio we took to be 1:1:1, and don't lie on one line: deuterium's slope up to 200 °C is 0.89 eV, and H's from 300 °C is 1.29. In crystalline ZnO, where we set no bar as measured slopes disagree, HSE06's diffusivity at 300 °C was about 85 times two measured ones, which traps may lower. Models of films' anneals and transistors' drift that were built on like calculations have missed their tests against measurements.", "cell": {"atoms": "In24 Ga24 Zn24 O96", "side_Å": 12.92, "film's_density_g/cm³": 5.84}, "site": "cell 8, site 111, an O that was chosen at random, apart from its cell's others", "charges": [{"charge": "+1", "start": {"hydrogen_is": "a hydroxyl", "hydrogen": [{"nearest_O_Å": 0.995, "next_O_Å": 1.65, "between_those_O_Å": 2.63, "nearest_O's_metals": "In at 2.10 Å (6 O), In at 2.14 Å (5 O)", "Bader_charge_e": 0.62}]}, "search": "56 relaxations at neighbouring places, 83 NEBs and 96 saddles", "hops": [{"hop": "the proton moves to another O", "saddles_on_the_way": 1, "H_moves_Å": [2.9], "film's_change": {"furthest_move": "Ga by 1.41 Å", "move_over_0.5_Å": "1 Ga, 1 O and 1 Zn", "bonds_broken": "2 Ga–O and 1 Zn–O", "bonds_made": "1 Ga–O"}, "saddle": {"its_unstable_mode_moves_most": "H", "hydrogen": [{"nearest_O_Å": 1.004, "next_O_Å": 1.69, "between_those_O_Å": 2.52, "nearest_O's_metals": "Ga at 1.92 Å (5 O), Zn at 2.01 Å (4 O), Zn at 2.38 Å (4 O)", "Bader_charge_e": 0.61}], "atoms_within_3.5_Å_of_the_moving_H_xyz": "H 0.00 0.00 0.00; O -0.09 0.02 -1.00; O 0.61 -1.04 1.18; Ga 0.39 -1.83 -0.98; Zn 1.19 1.55 -1.27; O -2.21 0.00 0.92; Zn -2.45 0.35 -0.92; O 0.04 2.75 -0.21; In -1.34 -1.75 1.71; Zn -1.64 2.22 0.86; O -0.94 -2.83 -0.15; O -0.52 1.92 2.56; In 1.29 2.60 1.54; O 2.16 -2.36 -0.83; O 2.76 1.96 -0.09; In 2.25 -0.76 2.43", "imaginary_wavenumber_cm⁻¹": 86}, "end": {"hydrogen_is": "a hydroxyl", "hydrogen": [{"nearest_O_Å": 0.999, "next_O_Å": 1.73, "between_those_O_Å": 2.65, "nearest_O's_metals": "Ga at 1.86 Å (4 O), Zn at 1.96 Å (4 O)", "Bader_charge_e": 0.63}]}, "end_over_the_start_eV": {"r²SCAN": 0.06, "HSE06": 0.02, "DD-PBE0": 0.0, "HISS": -0.08, "HSE06, relaxed": 0.03}, "barrier_eV": {"r²SCAN": 0.84, "HSE06": 0.82, "DD-PBE0": 0.84, "HISS": 0.85, "HSE06, relaxed": 0.83}, "barrier's_range_across_methods": {"eV": 0.03, "percent_of_their_mean": 4}, "zero-point_change_eV": -0.01, "rates": {"100 °C": {"prefactor_THz": 13.0, "log10_of_the_rate_per_second": {"r²SCAN": 1.8, "HSE06": 2.0, "DD-PBE0": 1.8, "HISS": 1.6, "HSE06, relaxed": 1.9}, "range_in_decades": 0.4, "H's_rate_over_D's": 1.0}, "250 °C": {"prefactor_THz": 13.0, "log10_of_the_rate_per_second": {"r²SCAN": 5.0, "HSE06": 5.2, "DD-PBE0": 5.1, "HISS": 4.9, "HSE06, relaxed": 5.1}, "range_in_decades": 0.3, "H's_rate_over_D's": 1.0}, "400 °C": {"prefactor_THz": 13.0, "log10_of_the_rate_per_second": {"r²SCAN": 6.8, "HSE06": 7.0, "DD-PBE0": 6.9, "HISS": 6.7, "HSE06, relaxed": 6.9}, "range_in_decades": 0.2, "H's_rate_over_D's": 1.0}}}, {"hop": "the proton moves to another O", "saddles_on_the_way": 3, "H_moves_Å": [2.73], "film's_change": {"furthest_move": "Ga by 1.41 Å", "move_over_0.5_Å": "1 Ga, 1 O and 2 Zn", "bonds_broken": "2 Ga–O and 2 Zn–O", "bonds_made": "1 Ga–O and 1 Zn–O"}, "saddle": {"its_unstable_mode_moves_most": "H", "hydrogen": [{"nearest_O_Å": 1.203, "next_O_Å": 1.29, "between_those_O_Å": 2.43, "nearest_O's_metals": "Zn at 1.98 Å (4 O), Zn at 2.05 Å (4 O), In at 2.17 Å (6 O)", "Bader_charge_e": 0.61}], "atoms_within_3.5_Å_of_the_moving_H_xyz": "H 0.00 0.00 0.00; O -1.17 0.06 -0.28; O 1.13 -0.62 0.13; In -0.99 -1.94 0.55; Ga 1.17 -1.32 -1.65; O 0.23 2.13 1.33; Zn -1.27 0.58 -2.26; O 0.63 0.13 -2.63; Zn -0.85 2.58 -0.39; O -0.20 -2.55 -1.40; O -1.12 -1.08 2.58; Zn -3.03 0.26 0.37; Zn 0.83 1.00 2.85; In 2.99 -0.56 1.29; O 0.82 2.93 -1.47; In 2.06 2.74 0.28; Zn 1.88 1.58 -2.48; O 1.68 -0.73 2.97", "imaginary_wavenumber_cm⁻¹": 1146}, "end": {"hydrogen_is": "a hydroxyl", "hydrogen": [{"nearest_O_Å": 0.984, "next_O_Å": 1.91, "between_those_O_Å": 2.88, "nearest_O's_metals": "Zn at 1.99 Å (4 O), Zn at 2.09 Å (4 O), In at 2.16 Å (6 O)", "Bader_charge_e": 0.61}]}, "end_over_the_start_eV": {"r²SCAN": 0.43, "HSE06": 0.42, "DD-PBE0": 0.42, "HISS": 0.37, "HSE06, relaxed": 0.44}, "barrier_eV": {"r²SCAN": 0.93, "HSE06": 0.96, "DD-PBE0": 0.98, "HISS": 1.03, "HSE06, relaxed": 0.97}, "barrier's_range_across_methods": {"eV": 0.1, "percent_of_their_mean": 11}, "zero-point_change_eV": -0.12, "rates": {"100 °C": {"prefactor_THz": 730.0, "log10_of_the_rate_per_second": {"r²SCAN": 2.3, "HSE06": 1.9, "DD-PBE0": 1.6, "HISS": 0.9, "HSE06, relaxed": 1.7}, "range_in_decades": 1.4, "H's_rate_over_D's": 5.8}, "250 °C": {"prefactor_THz": 170.0, "log10_of_the_rate_per_second": {"r²SCAN": 5.3, "HSE06": 5.0, "DD-PBE0": 4.8, "HISS": 4.3, "HSE06, relaxed": 4.8}, "range_in_decades": 1.0, "H's_rate_over_D's": 3.1}, "400 °C": {"prefactor_THz": 84.0, "log10_of_the_rate_per_second": {"r²SCAN": 7.0, "HSE06": 6.7, "DD-PBE0": 6.6, "HISS": 6.2, "HSE06, relaxed": 6.6}, "range_in_decades": 0.8, "H's_rate_over_D's": 2.4}}}, {"hop": "the proton moves to another O", "saddles_on_the_way": 4, "H_moves_Å": [2.86], "film's_change": {"furthest_move": "Ga by 1.39 Å", "move_over_0.5_Å": "1 Ga, 2 O and 2 Zn", "bonds_broken": "2 Ga–O and 2 Zn–O", "bonds_made": "1 Ga–O and 1 Zn–O"}, "saddle": {"its_unstable_mode_moves_most": "H", "hydrogen": [{"nearest_O_Å": 1.194, "next_O_Å": 1.28, "between_those_O_Å": 2.46, "nearest_O's_metals": "Zn at 1.99 Å (4 O), Zn at 2.05 Å (5 O), In at 2.17 Å (5 O)", "Bader_charge_e": 0.61}], "atoms_within_3.5_Å_of_the_moving_H_xyz": "H 0.00 0.00 0.00; O -0.25 1.08 0.44; O 0.46 -1.14 -0.33; Zn 0.13 0.54 2.32; O -2.26 -0.45 -0.92; Zn -1.57 1.79 -0.96; In 1.44 2.19 -0.35; In 2.33 -1.07 0.78; Ga 0.40 -1.75 -2.15; In -1.69 -2.26 -0.04; O 0.97 -1.22 2.45; O 2.54 1.05 1.00; O -1.84 -1.55 2.04; O -0.21 -0.35 -3.14; O 0.10 2.44 -2.03; Zn 1.04 1.09 -3.12", "imaginary_wavenumber_cm⁻¹": 828}, "end": {"hydrogen_is": "a hydroxyl", "hydrogen": [{"nearest_O_Å": 1.019, "next_O_Å": 1.7, "between_those_O_Å": 2.71, "nearest_O's_metals": "Ga at 2.06 Å (5 O), Zn at 2.08 Å (4 O), In at 2.30 Å (5 O)", "Bader_charge_e": 0.63}]}, "end_over_the_start_eV": {"r²SCAN": 0.84, "HSE06": 0.87, "DD-PBE0": 0.88, "HISS": 0.87, "HSE06, relaxed": 0.88}, "barrier_eV": {"r²SCAN": 1.04, "HSE06": 1.09, "DD-PBE0": 1.12, "HISS": 1.19, "HSE06, relaxed": 1.1}, "barrier's_range_across_methods": {"eV": 0.15, "percent_of_their_mean": 13}, "zero-point_change_eV": -0.12, "other_saddles_that_slow_it": [{"over_r²SCAN's_highest_eV": {"r²SCAN": -0.06, "HSE06": -0.08, "DD-PBE0": -0.1, "HISS": -0.16}, "imaginary_wavenumber_cm⁻¹": 95, "zero-point_change_eV": -0.02, "prefactor_THz": {"100 °C": 24.0, "250 °C": 23.0, "400 °C": 24.0}}], "rates": {"100 °C": {"prefactor_THz": 320.0, "log10_of_the_rate_per_second": {"r²SCAN": 0.0, "HSE06": -0.6, "DD-PBE0": -0.8, "HISS": -1.6, "HSE06, relaxed": -0.7}, "range_in_decades": 1.6, "H's_rate_over_D's": 1.8}, "250 °C": {"prefactor_THz": 130.0, "log10_of_the_rate_per_second": {"r²SCAN": 3.7, "HSE06": 3.3, "DD-PBE0": 3.1, "HISS": 2.6, "HSE06, relaxed": 3.2}, "range_in_decades": 1.1, "H's_rate_over_D's": 1.6}, "400 °C": {"prefactor_THz": 80.0, "log10_of_the_rate_per_second": {"r²SCAN": 5.8, "HSE06": 5.5, "DD-PBE0": 5.3, "HISS": 4.9, "HSE06, relaxed": 5.4}, "range_in_decades": 0.9, "H's_rate_over_D's": 1.5}}, "notes": ["Its rates, and H's over D's (in r²SCAN), count the other saddle given too, while the barrier and the prefactor beside them are those of r²SCAN's highest alone. A height over it is from single points at both saddles, as the search left them, with spin tested only at a narrow gap. Relaxed HSE06 takes HSE06's."]}], "notes": ["The search ended while the defect was still finding lower forms, so few of this one's hops were tried."]}, {"charge": "−1", "start": {"hydrogen_is": "H on metal", "hydrogen": [{"nearest_O_Å": 2.492, "its_metals": "Zn at 1.66 Å (3 O), Zn at 1.73 Å (3 O)", "Bader_charge_e": -0.47}]}, "search": "22 relaxations at neighbouring places, 20 NEBs and 31 saddles", "ionising": "It can give electrons to the conduction band, as it becomes a hydroxyl. In r²SCAN the lowest such way found has its top 0.95 eV over the start. That is only an upper bound, and has no rate, since the band lies well over its true edge at this k-point.", "hops": [{"hop": "H moves among the metals", "saddles_on_the_way": 1, "H_moves_Å": [1.62], "film's_change": {"furthest_move": "O by 1.25 Å", "move_over_0.5_Å": "2 O and 1 Zn", "bonds_broken": "2 Zn–O", "bonds_made": "2 Zn–O"}, "saddle": {"its_unstable_mode_moves_most": "H", "hydrogen": [{"nearest_O_Å": 2.308, "its_metals": "Zn at 1.54 Å (3 O), Zn at 1.86 Å (3 O), Ga at 1.93 Å (4 O)", "Bader_charge_e": -0.45}], "atoms_within_3.5_Å_of_the_moving_H_xyz": "H 0.00 0.00 0.00; Zn 1.51 0.12 0.28; Zn -0.94 1.38 -0.82; Ga -1.27 -1.44 0.19; O -2.16 -0.09 -0.82; O -1.15 -1.00 2.03; O 0.11 -2.62 -0.09; O 1.32 2.27 0.66; O 0.22 1.68 -2.29; O 2.54 0.31 -1.35; Zn 1.15 -0.04 -2.79; O 2.54 0.02 1.89; In 0.59 -0.54 3.12; O -1.62 2.82 0.35; In -0.32 2.79 2.04", "imaginary_wavenumber_cm⁻¹": 110}, "end": {"hydrogen_is": "H on metal", "hydrogen": [{"nearest_O_Å": 2.345, "its_metals": "Zn at 1.55 Å (3 O), Ga at 1.79 Å (4 O)", "Bader_charge_e": -0.42}]}, "end_over_the_start_eV": {"r²SCAN": 0.12, "HSE06": 0.17, "DD-PBE0": 0.17, "HISS": 0.19, "HSE06, relaxed": 0.17}, "barrier_eV": {"r²SCAN": 0.34, "HSE06": 0.32, "DD-PBE0": 0.32, "HISS": 0.29, "HSE06, relaxed": 0.33}, "barrier's_range_across_methods": {"eV": 0.05, "percent_of_their_mean": 17}, "zero-point_change_eV": 0.0, "rates": {"100 °C": {"prefactor_THz": 2.5, "log10_of_the_rate_per_second": {"r²SCAN": 7.8, "HSE06": 8.1, "DD-PBE0": 8.1, "HISS": 8.5, "HSE06, relaxed": 8.0}, "range_in_decades": 0.7, "H's_rate_over_D's": 1.0}, "250 °C": {"prefactor_THz": 2.9, "log10_of_the_rate_per_second": {"r²SCAN": 9.2, "HSE06": 9.4, "DD-PBE0": 9.4, "HISS": 9.7, "HSE06, relaxed": 9.3}, "range_in_decades": 0.5, "H's_rate_over_D's": 1.0}, "400 °C": {"prefactor_THz": 3.1, "log10_of_the_rate_per_second": {"r²SCAN": 9.9, "HSE06": 10.1, "DD-PBE0": 10.1, "HISS": 10.3, "HSE06, relaxed": 10.0}, "range_in_decades": 0.4, "H's_rate_over_D's": 1.0}}}, {"hop": "H moves among the metals", "saddles_on_the_way": 2, "H_moves_Å": [3.77], "film's_change": {"furthest_move": "In by 0.74 Å", "move_over_0.5_Å": "1 In and 1 O", "bonds_broken": "1 In–O"}, "saddle": {"its_unstable_mode_moves_most": "H", "hydrogen": [{"nearest_O_Å": 2.295, "its_metals": "Zn at 1.63 Å (3 O), Zn at 1.84 Å (4 O)", "Bader_charge_e": -0.43}], "atoms_within_3.5_Å_of_the_moving_H_xyz": "H 0.00 0.00 0.00; Zn 1.04 -0.38 -1.20; Zn -0.67 1.53 0.78; Zn 1.47 -0.37 1.71; O -2.08 0.20 0.95; O 2.50 0.13 0.15; Ga -1.32 -1.28 1.75; O 0.56 2.47 -0.38; O 0.39 -2.03 1.56; O 0.62 -2.28 -1.41; O 1.02 1.78 2.17; O 1.38 0.13 -3.06; In 2.55 2.26 0.58", "imaginary_wavenumber_cm⁻¹": 89}, "end": {"hydrogen_is": "H on metal", "hydrogen": [{"nearest_O_Å": 2.675, "its_metals": "Zn at 1.74 Å (4 O), In at 1.95 Å (4 O)", "Bader_charge_e": -0.44}]}, "end_over_the_start_eV": {"r²SCAN": 0.4, "HSE06": 0.5, "DD-PBE0": 0.52, "HISS": 0.6, "HSE06, relaxed": 0.5}, "barrier_eV": {"r²SCAN": 0.6, "HSE06": 0.74, "DD-PBE0": 0.76, "HISS": 0.9, "HSE06, relaxed": 0.75}, "barrier's_range_across_methods": {"eV": 0.3, "percent_of_their_mean": 40}, "zero-point_change_eV": -0.06, "rates": {"100 °C": {"prefactor_THz": 15.0, "log10_of_the_rate_per_second": {"r²SCAN": 5.1, "HSE06": 3.2, "DD-PBE0": 2.9, "HISS": 1.0, "HSE06, relaxed": 3.0}, "range_in_decades": 4.1, "H's_rate_over_D's": 1.2}, "250 °C": {"prefactor_THz": 11.0, "log10_of_the_rate_per_second": {"r²SCAN": 7.3, "HSE06": 6.0, "DD-PBE0": 5.7, "HISS": 4.4, "HSE06, relaxed": 5.8}, "range_in_decades": 2.9, "H's_rate_over_D's": 1.1}, "400 °C": {"prefactor_THz": 10.0, "log10_of_the_rate_per_second": {"r²SCAN": 8.5, "HSE06": 7.5, "DD-PBE0": 7.3, "HISS": 6.3, "HSE06, relaxed": 7.4}, "range_in_decades": 2.3, "H's_rate_over_D's": 1.1}}}]}], "note_on_the_runs": "A run of rough relaxations has up to four, with the time of all and the steps of the longest.", "run_times": ["rough r²SCAN relaxations of a search, in our DFT code, 18 runs (169 atoms): 80 to 461 s each on 8 vCPUs (AMD EPYC).", "rough r²SCAN bands, with their saddles and descents, in our DFT code, 103 runs (169 atoms): 140 to 2,093 s each on 8 vCPUs (AMD EPYC, Intel Xeon).", "rough r²SCAN relaxations of a search, in our DFT code, 4 runs (169 atoms): 501 to 846 s each on 4 vCPUs (AMD EPYC, Intel Xeon).", "r²SCAN saddle search and single point, in our DFT code, 6 runs (169 atoms): 233 to 306 s each on 8 vCPUs (AMD EPYC, Intel Xeon).", "single points in HSE06, DD-PBE0, HISS, with the search for lower states, in our DFT code, 6 runs (169 atoms): 41 to 52 s each on one H100.", "HSE06 saddle search and single point, in our DFT code, 4 runs (169 atoms): 28 to 31 s each on one H100.", "r²SCAN relaxation and single point, in our DFT code, 5 runs (169 atoms): 149 to 266 s each on 8 vCPUs (AMD EPYC, Intel Xeon).", "HSE06 relaxation and single point, in our DFT code, 3 runs (169 atoms): 23 to 25 s each on one H100.", "the whole cell's rough r²SCAN force constants, by finite differences, in our DFT code, 6 runs (169 atoms): 178 to 205 s each on one H100.", "single points in HSE06, DD-PBE0, HISS, with the search for lower states, in our DFT code, 4 runs (169 atoms): 41 to 88 s each on one H200.", "HSE06 relaxation and single point, in our DFT code, 2 runs (169 atoms): 20 to 22 s each on one H200.", "the whole cell's rough r²SCAN force constants, by finite differences, in our DFT code, 3 runs (169 atoms): 176 to 206 s each on one H200.", "HSE06 saddle search and single point, in our DFT code (169 atoms): 32 s on one H200.", "single points in r²SCAN, HSE06, DD-PBE0, HISS, with the search for lower states, in our DFT code, 4 runs (169 atoms): 44 to 71 s each on one H100."]}